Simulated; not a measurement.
{"formula": "Sc4Rh7Sn6", "space_group": "Im-3m", "property": "Mössbauer parameters", "of": {"nucleus": "119Sn"}, "method": {"name": "r²SCAN", "program": "dft", "known_error": "In our tests its isomer shifts missed 27 measured ones by 0.12 mm/s on average, and its splittings were typically a quarter off, and too large for tin(II)."}, "notes": ["The parameters are for atoms at rest. Velocities are for the γ ray of 23.87 keV. The splitting has the sign of eQVzz, for the excited level's tabulated quadrupole moment Q of −132 mb (Stone, IAEA, INDC(NDS)-0833, 2021).", "The isomer shift is against CaSnO₃ or SnO₂, from the density at the nucleus by a straight line that is fitted to the measured shifts of 27 sites. How well it ranks similar crystals hasn't been tested.", "Spin–orbit coupling is left out, which can move the gradients at and beside Sn. In our tests it moved some heavy elements' by next to nothing, and Bi's in Bi₂Se₃ by over half."], "structure": {"cell": {"a": 8.527}, "sites": [["Sc", "8c", 0.25, 0.25, 0.25], ["Rh", "2a", 0, 0, 0], ["Rh", "12d", 0.25, 0, 0.5], ["Sn", "12e", 0.312, 0, 0]], "relaxed_in": "r²SCAN", "starting_structure": "a guess, made by putting other elements into another crystal's structure, and relaxing or resizing it with learned potentials"}, "values": {"sites": {"Sn": {"isomer_shift_mm_per_s": 1.61, "quadrupole_splitting_mm_per_s": -0.04, "Vzz_1e21_V_per_m2": 0.48, "asymmetry": 0, "Vzz_axis": "along ⟨100⟩ (towards a neighbouring Rh)"}}}, "ground_state": {"method": "r²SCAN", "program": "dft", "energy_above_hull_meV_per_atom": 69, "magnetic_order": "none"}, "notes_on_the_results": {"notes": ["By Löwdin's projections, Sn's valence shell holds 1.36 s and 2.96 p electrons, of which the p orbital along the axis of Vzz holds 0.93 electrons, and the two across it 1.01 each on average. These counts move charge from anions to cations, so they compare only between sites with like neighbours, and to about 0.03 electron. In our tests an imbalance of under 0.2 electron followed the gradient poorly. In a few test crystals an s electron was worth about +3.6 mm/s of shift, and a p electron −0.4."]}, "run_times": {"this_property": ["r²SCAN single point with electric field gradients (17 atoms, 9×9×9 k-mesh): 14 s on 16 vCPUs (Intel Xeon).", "r²SCAN single point with electric field gradients (17 atoms, 7×7×7 k-mesh): 12 s on 4 vCPUs (AMD EPYC).", "r²SCAN single point (17 atoms, 7×7×7 k-mesh): 18 s on 4 vCPUs (AMD EPYC).", "Together these used 5.7 vCPU-minutes."]}}